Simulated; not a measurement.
{"formula": "CsK2PtO2", "space_group": "Pnnm", "property": "Bader charges", "method": {"name": "r²SCAN+rVV10, with Bader's analysis of the density", "program": "our DFT code", "known_error": "In our tests on over 100 crystals, our DFT code's and VASP's mean charges of an element differed by 0.01 e in the median, and by about 0.3 e at most, in perchlorates, where our DFT code's match a calculation with all the electrons."}, "notes": ["A Bader charge is not an oxidation state: in a salt it's usually smaller, and in an alloy it also counts how the atoms share the space.", "Our own script averages the atoms' charges, and gives any maximum of the density on a bond between two like atoms of a non-metal or metalloid to those atoms.", "The values leave out spin–orbit coupling.", "The remaining notes are on the crystal's structure and ground state.", "Without a U, the gap in r²SCAN+rVV10 of a compound with moments on an open d shell can be several times too narrow.", "The magnetic orders were compared without spin–orbit coupling, which is strong on Pt, and can change which is lowest.", "r²SCAN+rVV10 can choose the wrong magnetic order, or give one to a crystal that really has none."], "caution": "The crystal's structure or ground state is in some doubt; see the notes after the results.", "structure": {"cell": {"a": 6, "b": 10.137, "c": 4.652}, "sites": [["Cs", "2a", 0, 0, 0], ["K", "4g", 0.4215, 0.2264, 0], ["Pt", "2c", 0, 0.5, 0], ["O", "4g", 0.2264, 0.636, 0]], "relaxed_in": "r²SCAN+rVV10", "starting_structure": "a calculated one from the Open Quantum Materials Database"}, "values": {"mean_charges_e": {"Cs": 0.79, "K": 0.79, "Pt": -0.02, "O": -1.18}, "mean_basin_volumes_Å3": {"Cs": 35.0, "K": 19.7, "Pt": 33.2, "O": 16.9}}, "ground_state": {"method": "r²SCAN+rVV10", "program": "our DFT code", "energy_above_hull_meV_per_atom": 2, "magnetic_order": "ferromagnetic", "kind_of_order_is_decided_in_this_method": false}, "notes_on_the_results": {"notes": ["The remaining notes are on the crystal's structure and ground state.", "The magnetic order is undecided, since the lowest states are too close to rank with confidence."]}, "run_times": {"this_property": ["Our DFT code, r²SCAN+rVV10 single point with Bader charges (12 atoms, 140 k-points, spin-polarised): 38 s on 16 vCPUs (Intel Xeon)."]}}